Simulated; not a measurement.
{"formula": "Rb2TcBr5Cl", "space_group": "I4mm", "property": "electric field gradients and quadrupole couplings", "method": {"name": "r²SCAN+rVV10", "program": "dft", "known_error": "In our tests on 74 crystals, none a known magnet or with a U, 83 quadrupole couplings lay typically 10% from the measured ones, but small ones can be far off, and in four salts with nearly degenerate d orbitals Fe's Mössbauer splittings were mostly 1.6 to 3 times too large."}, "notes": ["The gradients are for atoms at rest. Vzz is the tensor's principal value of largest size. A coupling is the size of eQVzz/h, for the isotope's tabulated quadrupole moment Q (Stone, IAEA, INDC(NDS)-0833, 2021). A site's number counts its element's sites in the structure's order.", "The gradients are those of the magnetic state, whose order, uneven filling of the orbitals or slight distortion can give a site a gradient or an asymmetry that the structure's symmetry forbids. Where it makes a site's atoms differ, the largest is given. An NQR line leaves out the hyperfine field of that order, which would split it.", "The remaining notes are on the crystal's structure and ground state.", "Without a U, the gap in r²SCAN+rVV10 of a compound with moments on an open d shell can be several times too narrow.", "r²SCAN+rVV10 can choose the wrong magnetic order, or give one to a crystal that really has none."], "structure": {"cell": {"a": 7.319, "c": 10.292}, "sites": [["Rb", "4b", 0, 0.5, 0], ["Tc", "2a", 0, 0, 0.2486], ["Br", "2a", 0, 0, 0.4925], ["Br", "8c", 0.2434, 0.2434, 0.25], ["Cl", "2a", 0, 0, 0.0186]], "relaxed_in": "r²SCAN+rVV10", "starting_structure": "a calculated one from the Alexandria database"}, "values": {"sites": {"Rb": {"Vzz_1e21_V_per_m2": 0.4, "asymmetry": 0.11, "isotope": "87Rb", "quadrupole_coupling_size_MHz": 1.31, "highest_NQR_line_MHz": 0.655}, "Tc": {"Vzz_1e21_V_per_m2": -1.58, "asymmetry": 0.01, "isotope": "99Tc", "quadrupole_coupling_size_MHz": 4.91, "highest_NQR_line_MHz": 0.819}, "Br1": {"Vzz_1e21_V_per_m2": 31.2, "asymmetry": 0.01, "isotope": "79Br", "quadrupole_coupling_size_MHz": 233, "highest_NQR_line_MHz": 117}, "Br2": {"Vzz_1e21_V_per_m2": 31.3, "asymmetry": 0.02, "isotope": "79Br", "quadrupole_coupling_size_MHz": 234, "highest_NQR_line_MHz": 117}, "Cl": {"Vzz_1e21_V_per_m2": 14.1, "asymmetry": 0.0, "Vzz_axis": "along c (towards a neighbouring Tc)", "isotope": "35Cl", "quadrupole_coupling_size_MHz": 27.8, "highest_NQR_line_MHz": 13.9}}}, "ground_state": {"method": "r²SCAN+rVV10", "program": "dft", "energy_above_hull_meV_per_atom": 3, "magnetic_order": "antiferromagnetic"}, "notes_on_the_results": {"notes": ["By Löwdin's projections, Cl's p orbital along the axis of Vzz holds 1.66 electrons, and the two across it 1.92 each on average. These counts move charge from anions to cations, so they compare only between sites with like neighbours, and to about 0.03 electron. In our tests such counts followed large changes of a gradient, but not always those of about 10%."]}, "run_times": {"this_property": ["r²SCAN+rVV10 single point with electric field gradients (18 atoms, 72 k-points, spin-polarised): 49 s on 16 vCPUs (Intel Xeon).", "r²SCAN+rVV10 single point (18 atoms, 72 k-points, spin-polarised): 81 s on 16 vCPUs (Intel Xeon).", "Together these used 35 vCPU-minutes."]}}